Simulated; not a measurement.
{"formula": "La2SnS5", "space_group": "Pbam", "property": "point defect", "of": {"defect": "Sn on La's site"}, "method": {"name": "HSE06 supercell at one k-point, with the atoms held where r²SCAN left them after a search in PBEsol, and corrected for its size", "program": "VASP 6.6.1, with our DFT code for the band gap and the permittivities, and pydefect 0.10.1 for the correction", "known_error": "This sort of defect wasn't checked systematically, but donors' levels deeper than 0.1 eV were 0.3 eV from measured ones on average, and anion vacancies' 0.5 eV."}, "notes": ["Only the nearest neighbours are listed, so longer bonds may be left out."], "caution": "Some of these results are doubtful; see the notes after them.", "structure": {"cell": {"a": 7.978, "b": 11.352, "c": 4.024}, "sites": [["La", "4g", 0.0742, 0.3312, 0], ["Sn", "2b", 0, 0, 0.5], ["S", "2d", 0, 0.5, 0.5], ["S", "4g", 0.1867, 0.0697, 0], ["S", "4h", 0.1431, 0.7987, 0.5]], "relaxed_in": "r²SCAN", "starting_structure": "a calculated one from the Materials Project"}, "values": {"host_band_gap_eV": 0.59, "stable_charges": null, "transition_levels": [{"charges": "0/-1", "above_valence_band_eV": null, "below_conduction_band_eV": null}]}, "ground_state": {"method": "r²SCAN", "program": "our DFT code", "energy_above_hull_meV_per_atom": 0, "magnetic_order": "none"}, "notes_on_the_results": {"notes": ["Charges from +1 to −1 were calculated, in a supercell of 64 atoms whose images lie 11.3 Å apart. There, at one mean-value k-point, away from Γ, VASP relaxed ten defect structures with PBEsol, and then, with r²SCAN, the best at each charge that the defect held. A relaxation stops, often at its first step in the second functional, once it is predicted to gain under 4 meV more in the first or 8 meV in the second, and that gain is counted. One that runs out of steps may have up to 50 meV left. The size correction (after Kumagai and Oba) uses a static permittivity of 22 to 27 by axis, from our DFT code's perturbation theory with r²SCAN. That functional gives this crystal a direct gap of only 0.31 eV, so the permittivity is a rough one, from a coarse k-mesh that avoids the points of high symmetry.", "VASP then ran HSE06 on two of the defect's structures and on the perfect cell, with the atoms held. Those are the states that were stable in r²SCAN or might become so, and the hybrid hasn't tested any other charge. The valence-band top is the perfect cell's highest level, moved by r²SCAN's step from its k-point to the true top, and the gap of 0.6 eV is HSE06's by our DFT code. These values leave out spin–orbit coupling, which hardly changes the ground state's gap.", "As the Fermi level rises through the gap, the defect's charge seems to go from 0 to −1. (0/−1) isn't settled, and came out shallow: no deeper state of its hole was found, and a hydrogen-like model with a calculated band mass of 0.64 free-electron masses binds it by roughly 0.015 eV. No positive state was found to be stable in the gap.", "Counting from the valence-band top, the study from r²SCAN's energies, in the same gap, has (0/−1) shallow, about 0.015 eV from the valence-band top by a hydrogen-like model. Not all of that study's levels are settled.", "At a charge of −1, it has 5 S at 2.73 to 2.96 Å, where La had 9 S at 2.84 to 3.31 Å (of which 4 S are now 3.37 to 3.60 Å away), and lies 0.4 Å off the site.", "In HSE06 some of the charge is in a band at a charge of 0, so that state is left out.", "These further numbers aren't settled. A state at a charge of 0 isn't counted, since some of the charge is in a band. If it is counted, then by HSE06's own states, at 0 and −1, (0/−1) lies 0.10 eV above the valence-band top. The energy of so spread a hole depends on the cell. At its one k-point, the perfect crystal's highest filled level lies 0.06 eV below the valence-band top, and the hole gains up to 0.09 eV by exchange with itself.", "The study in r²SCAN has this doubt. By a count of its electrons it could be a donor, but no run at a positive charge gave a state that is counted. r²SCAN's valence band lies above HSE06's, and may cover a donor level. So any level near that band may be wrong, and a positive charge may be stable.", "The remaining notes are on the crystal's structure and ground state.", "In r²SCAN, a gap as narrow as this crystal's is often half the real one, or less."]}, "run_times": {"this_property": ["Our DFT code, r²SCAN single point (16 atoms, 24 k-points): 13 s on 4 vCPUs (AMD EPYC).", "Our DFT code, HSE06 single point with band energies, 2 runs (16 atoms, 48 k-points): 2.0 min (bands at 1 k-point) and 2.6 min (bands at 4 k-points) on 32 vCPUs (AMD EPYC).", "Our DFT code, r²SCAN single point with band energies (16 atoms, 72 k-points, bands at 4 k-points): 24 s on 4 vCPUs (AMD EPYC).", "Our DFT code, r²SCAN DFPT permittivity and Born charges with their ground state (16 atoms, 30 k-points): 2.5 min on 16 vCPUs (AMD EPYC).", "Our DFT code, r²SCAN DFPT Γ-point phonons with their ground state (16 atoms, 30 k-points): 21 min on 16 vCPUs (AMD EPYC).", "pydefect, finite-size charge corrections, 10 runs: 2 to 4 s each on 4 vCPUs (AMD EPYC), summing to 31 s.", "Its runs, timed or not, include those on the perfect crystal, and the semilocal search for the defect's structures."]}}